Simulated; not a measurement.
{"formula": "Rb3Tl3CdF8", "space_group": "R-3m", "property": "effective masses", "method": {"name": "r²SCAN without spin–orbit coupling or phonons, as the bare bands' conductivity masses, averaged over each edge's carriers at 300 K", "program": "The DFT code and BoltzTraP2 26.3.1"}, "notes": ["A carrier's mass is the harmonic mean over directions.", "The distance to the next band is the least at one k-point, among the states within 0.1 eV of the edge.", "Spin–orbit coupling on its heavy atoms can change the masses markedly.", "Coordinates of k are in the reciprocal axes of the conventional cell.", "The remaining notes are on the crystal's structure and ground state.", "Without spin–orbit coupling, the gap in r²SCAN of a halide of Tl or Pb is typically about 10% too narrow.", "With spin–orbit coupling a gap in r²SCAN is usually too narrow, so it needn't be nearer the real one than the gap without."], "caution": "Some of these results are doubtful; see the notes after them.", "values": {"electron_mass_mₑ": 0.54, "electron_masses_by_direction_mₑ": {"in the ab plane": 0.61, "along c": 0.44}, "electron_density_of_states_mass_mₑ": 0.53, "effective_density_of_conduction_states_at_300_K_per_cm3": 9.7e+18, "conduction_bottom_at": "zone-boundary point k = (0, 0, 1.5)", "distance_to_the_next_conduction_band_eV": 0.21, "hole_mass_mₑ": 14, "hole_masses_by_direction_mₑ": {"in the ab plane": 12, "along c": 20}, "hole_density_of_states_mass_mₑ": 15, "effective_density_of_valence_states_at_300_K_per_cm3": 1.5e+21, "valence_top_at": "zone-boundary point k = (0, 0, 1.5)", "distance_to_the_next_valence_band_eV": 0.0}, "structure": {"cell": {"a": 7.83, "c": 19.013}, "sites": [["Rb", "9d", 0.5, 0, 0.5], ["Tl", "9e", 0.5, 0, 0], ["Cd", "3b", 0, 0, 0.5], ["F", "6c", 0, 0, 0.2501], ["F", "18h", 0.136, 0.864, 0.5686]], "relaxed_in": "r²SCAN", "starting_structure": "a calculated one from the Alexandria database"}, "ground_state": {"method": "r²SCAN", "program": "dft", "energy_above_hull_meV_per_atom": 44, "magnetic_order": "none"}, "notes_on_the_results": {"notes": ["Two bands meet at the valence top, to within 5 meV."], "on_the_method": {"known_error": "We have no test on bands as narrow as its holes', whose masses depend strongly on the functional, and whose real carriers often hop as small polarons."}}, "run_times": {"this_property": ["r²SCAN single point with band energies (15 atoms, 3×3×3 k-mesh, bands at 28 k-points): 15 s on 4 vCPUs (Intel Xeon).", "r²SCAN single point with band energies, 4 runs (15 atoms, 3×3×3 k-mesh): from 12 s (bands at 55 k-points) to 26 s (bands at 320 k-points) on 16 vCPUs (Intel Xeon), summing to 76 s.", "BoltzTraP2, band interpolation and Boltzmann transport (15 atoms, 7 bands, 201 irreducible k-points): 5 s on 4 vCPUs (AMD EPYC).", "Together these used 22 vCPU-minutes."]}}